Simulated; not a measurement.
{"series": "the vacancy at site 143 in a stack of SiO₂ on relaxed Si₀.₅Ge₀.₅(001), and in stacks of the same bonding, by the channel's share of Ge", "what_changes": "the channel's share of Ge", "about": "These values are gathered from the members' own records, and the series may have further members that aren't given here. A pair of members is compared in the methods that have both. The methods disagree on it if two put it in opposite orders, each by more than any stated margin, and it's otherwise too close to tell if one is within that margin. Signs are counted likewise. A percentage is null where the mean size is within the margin. Agreement between methods doesn't show that they're right.", "quantities": [{"quantity": "the formation energy of charge 0, in eV, with atoms exchanged with their elements", "methods_and_checks": [{"for": ["25%: a vacancy of O, 0.0 Å into the amorphous SiO₂ from interface 1, relaxed Si₀.₇₅Ge₀.₂₅(001) under SiO₂ (at O143, which was bonded to two Si), from the valence edge of Si₀.₇₅Ge₀.₂₅"], "about": "Plane-wave PAW DFT, with waves that fade out about a cutoff of 510 eV and end at 561, the one k-point (¼, ¼, ¼) and 0.01 eV of Gaussian smearing. The meta-GGA r²SCAN and the screened hybrid HSE06 each relaxed all the atoms, at a fixed lattice. Each cell is a periodic stack of 200 to 350 atoms or so, and a charge's images are corrected for in a model of layered dielectrics. Each charge has the lowest form that a search found near that site with the charge kept at the defect. Where a level lies outside the stack's gap, one of its charges is only metastable, and may lie several eV over a form that gives its carrier to the bands. A layer's band edges are calculated apart, in the same functional on a k-mesh, and lined up by the potential at its inner atoms. They are the bulk material's, and lack a thin layer's confinement, though a monolayer's are those of the lone sheet. A crystal's have r²SCAN's shift from spin–orbit coupling, which nothing else has, and a glass's lie in the tails of its bands. Against 10 measured levels of dangling bonds at Si and SiC under SiO₂, HSE06 was 0.58 eV off on average (28% of the gap). That failed our check, as it did no better between like cases than predicting no change. On Si its +1/0 levels were on average 0.31 eV too low (28%), and its 0/−1 levels 0.13 eV too high (12%). On SiC those of a C adatom over a second-layer C, which may not be the measured centre, were 2.01 eV too high (62%). Against 46 measured levels of main-group defects in bulk crystals, placed in the middle of such stacks' channels, HSE06 gave a value for 43, and was 0.13 eV off on average (7% of the gap). That missed our marks, but beat predicting no change between like cases. Against 24 measured levels of transition metals placed likewise, HSE06 was 0.18 eV off on average (13% of the gap). That passed our check. Against 9 measured levels in insulators, which are less surely assigned, HSE06 gave a value for 7, and was 0.54 eV off on average (8% of the insulator's calculated gap), mostly too low. That missed our marks, but beat predicting no change between like cases. Against 36 measured valence offsets at insulators, HSE06 was 0.73 eV off on average (36% of their size), mostly too low. That missed our marks, but beat predicting no change between like cases. HSE06's isotropic hyperfine couplings were a median of 22% from 9 measured ones. That missed our marks, but beat predicting no change between like cases. On SiO₂ on relaxed Si₀.₇₅Ge₀.₂₅(001): The alloy's order has two planes of pure Si and two of half Ge in turn, which a trend with depth will follow."}, {"for": ["50%: a vacancy of O, 0.0 Å into the amorphous SiO₂ from interface 1, relaxed Si₀.₅Ge₀.₅(001) under SiO₂ (at O143, which was bonded to two Si), from the valence edge of Si₀.₅Ge₀.₅"], "about": "Plane-wave PAW DFT, with waves that fade out about a cutoff of 510 eV and end at 561, the one k-point (¼, ¼, ¼) and 0.01 eV of Gaussian smearing. The meta-GGA r²SCAN and the screened hybrid HSE06 each relaxed all the atoms, at a fixed lattice. Each cell is a periodic stack of 200 to 350 atoms or so, and a charge's images are corrected for in a model of layered dielectrics. Each charge has the lowest form that a search found near that site with the charge kept at the defect. Where a level lies outside the stack's gap, one of its charges is only metastable, and may lie several eV over a form that gives its carrier to the bands. A layer's band edges are calculated apart, in the same functional on a k-mesh, and lined up by the potential at its inner atoms. They are the bulk material's, and lack a thin layer's confinement, though a monolayer's are those of the lone sheet. A crystal's have r²SCAN's shift from spin–orbit coupling, which nothing else has, and a glass's lie in the tails of its bands. Against 10 measured levels of dangling bonds at Si and SiC under SiO₂, HSE06 was 0.58 eV off on average (28% of the gap). That failed our check, as it did no better between like cases than predicting no change. On Si its +1/0 levels were on average 0.31 eV too low (28%), and its 0/−1 levels 0.13 eV too high (12%). On SiC those of a C adatom over a second-layer C, which may not be the measured centre, were 2.01 eV too high (62%). Against 46 measured levels of main-group defects in bulk crystals, placed in the middle of such stacks' channels, HSE06 gave a value for 43, and was 0.13 eV off on average (7% of the gap). That missed our marks, but beat predicting no change between like cases. Against 24 measured levels of transition metals placed likewise, HSE06 was 0.18 eV off on average (13% of the gap). That passed our check. Against 9 measured levels in insulators, which are less surely assigned, HSE06 gave a value for 7, and was 0.54 eV off on average (8% of the insulator's calculated gap), mostly too low. That missed our marks, but beat predicting no change between like cases. Against 36 measured valence offsets at insulators, HSE06 was 0.73 eV off on average (36% of their size), mostly too low. That missed our marks, but beat predicting no change between like cases. HSE06's isotropic hyperfine couplings were a median of 22% from 9 measured ones. That missed our marks, but beat predicting no change between like cases."}, {"for": ["75%: a vacancy of O, 0.0 Å into the amorphous SiO₂ from interface 1, relaxed Si₀.₂₅Ge₀.₇₅(001) under SiO₂ (at O143, which was bonded to two Si), from the valence edge of Si₀.₂₅Ge₀.₇₅"], "about": "Plane-wave PAW DFT, with waves that fade out about a cutoff of 510 eV and end at 561, the one k-point (¼, ¼, ¼) and 0.01 eV of Gaussian smearing. The meta-GGA r²SCAN and the screened hybrid HSE06 each relaxed all the atoms, at a fixed lattice. Each cell is a periodic stack of 200 to 350 atoms or so, and a charge's images are corrected for in a model of layered dielectrics. Each charge has the lowest form that a search found near that site with the charge kept at the defect. Where a level lies outside the stack's gap, one of its charges is only metastable, and may lie several eV over a form that gives its carrier to the bands. A layer's band edges are calculated apart, in the same functional on a k-mesh, and lined up by the potential at its inner atoms. They are the bulk material's, and lack a thin layer's confinement, though a monolayer's are those of the lone sheet. A crystal's have r²SCAN's shift from spin–orbit coupling, which nothing else has, and a glass's lie in the tails of its bands. Against 10 measured levels of dangling bonds at Si and SiC under SiO₂, HSE06 was 0.58 eV off on average (28% of the gap). That failed our check, as it did no better between like cases than predicting no change. On Si its +1/0 levels were on average 0.31 eV too low (28%), and its 0/−1 levels 0.13 eV too high (12%). On SiC those of a C adatom over a second-layer C, which may not be the measured centre, were 2.01 eV too high (62%). Against 46 measured levels of main-group defects in bulk crystals, placed in the middle of such stacks' channels, HSE06 gave a value for 43, and was 0.13 eV off on average (7% of the gap). That missed our marks, but beat predicting no change between like cases. Against 24 measured levels of transition metals placed likewise, HSE06 was 0.18 eV off on average (13% of the gap). That passed our check. Against 9 measured levels in insulators, which are less surely assigned, HSE06 gave a value for 7, and was 0.54 eV off on average (8% of the insulator's calculated gap), mostly too low. That missed our marks, but beat predicting no change between like cases. Against 36 measured valence offsets at insulators, HSE06 was 0.73 eV off on average (36% of their size), mostly too low. That missed our marks, but beat predicting no change between like cases. HSE06's isotropic hyperfine couplings were a median of 22% from 9 measured ones. That missed our marks, but beat predicting no change between like cases. On SiO₂ on relaxed Si₀.₂₅Ge₀.₇₅(001): The alloy's order has two planes of pure Ge and two of half Ge in turn, which a trend with depth will follow."}], "members": [{"member": "25%: a vacancy of O, 0.0 Å into the amorphous SiO₂ from interface 1, relaxed Si₀.₇₅Ge₀.₂₅(001) under SiO₂ (at O143, which was bonded to two Si), from the valence edge of Si₀.₇₅Ge₀.₂₅", "HSE06": 4.5, "HISS": 4.85, "r²SCAN": 4.67}, {"member": "50%: a vacancy of O, 0.0 Å into the amorphous SiO₂ from interface 1, relaxed Si₀.₅Ge₀.₅(001) under SiO₂ (at O143, which was bonded to two Si), from the valence edge of Si₀.₅Ge₀.₅", "HSE06": 4.56, "HISS": 4.91, "r²SCAN": 4.73}, {"member": "75%: a vacancy of O, 0.0 Å into the amorphous SiO₂ from interface 1, relaxed Si₀.₂₅Ge₀.₇₅(001) under SiO₂ (at O143, which was bonded to two Si), from the valence edge of Si₀.₂₅Ge₀.₇₅", "HSE06": 4.58, "HISS": 4.94, "r²SCAN": 4.75}], "agreement": {"margin": 0.05, "all methods": {"on_each_member's_sign": {"agree": 3, "disagree": 0}, "on_each_pair's_order": {"agree": 2, "disagree": 0, "too_close_to_tell": 1}}, "HISS against HSE06": {"on_each_member's_sign": {"agree": 3, "disagree": 0}, "on_each_pair's_order": {"agree": 2, "disagree": 0, "too_close_to_tell": 1}, "mean_difference": 0.353, "mean_absolute_difference_as_percent_of_the_mean_size": 7.8, "mean_absolute_difference_in_changes_between_members_as_percent_of_their_mean_size": 12.5}, "r²SCAN against HSE06": {"on_each_member's_sign": {"agree": 3, "disagree": 0}, "on_each_pair's_order": {"agree": 2, "disagree": 0, "too_close_to_tell": 1}, "mean_difference": 0.17, "mean_absolute_difference_as_percent_of_the_mean_size": 3.7, "mean_absolute_difference_in_changes_between_members_as_percent_of_their_mean_size": 0.0}}}, {"quantity": "the level 0/−1, in eV over the valence edge that each member names", "methods_and_checks": [{"for": ["50%: a vacancy of O, 0.0 Å into the amorphous SiO₂ from interface 1, relaxed Si₀.₅Ge₀.₅(001) under SiO₂ (at O143, which was bonded to two Si), from the valence edge of Si₀.₅Ge₀.₅"], "about": "Plane-wave PAW DFT, with waves that fade out about a cutoff of 510 eV and end at 561, the one k-point (¼, ¼, ¼) and 0.01 eV of Gaussian smearing. The meta-GGA r²SCAN and the screened hybrid HSE06 each relaxed all the atoms, at a fixed lattice. Each cell is a periodic stack of 200 to 350 atoms or so, and a charge's images are corrected for in a model of layered dielectrics. Each charge has the lowest form that a search found near that site with the charge kept at the defect. Where a level lies outside the stack's gap, one of its charges is only metastable, and may lie several eV over a form that gives its carrier to the bands. A layer's band edges are calculated apart, in the same functional on a k-mesh, and lined up by the potential at its inner atoms. They are the bulk material's, and lack a thin layer's confinement, though a monolayer's are those of the lone sheet. A crystal's have r²SCAN's shift from spin–orbit coupling, which nothing else has, and a glass's lie in the tails of its bands. Against 10 measured levels of dangling bonds at Si and SiC under SiO₂, HSE06 was 0.58 eV off on average (28% of the gap). That failed our check, as it did no better between like cases than predicting no change. On Si its +1/0 levels were on average 0.31 eV too low (28%), and its 0/−1 levels 0.13 eV too high (12%). On SiC those of a C adatom over a second-layer C, which may not be the measured centre, were 2.01 eV too high (62%). Against 46 measured levels of main-group defects in bulk crystals, placed in the middle of such stacks' channels, HSE06 gave a value for 43, and was 0.13 eV off on average (7% of the gap). That missed our marks, but beat predicting no change between like cases. Against 24 measured levels of transition metals placed likewise, HSE06 was 0.18 eV off on average (13% of the gap). That passed our check. Against 9 measured levels in insulators, which are less surely assigned, HSE06 gave a value for 7, and was 0.54 eV off on average (8% of the insulator's calculated gap), mostly too low. That missed our marks, but beat predicting no change between like cases. Against 36 measured valence offsets at insulators, HSE06 was 0.73 eV off on average (36% of their size), mostly too low. That missed our marks, but beat predicting no change between like cases. HSE06's isotropic hyperfine couplings were a median of 22% from 9 measured ones. That missed our marks, but beat predicting no change between like cases."}, {"for": ["75%: a vacancy of O, 0.0 Å into the amorphous SiO₂ from interface 1, relaxed Si₀.₂₅Ge₀.₇₅(001) under SiO₂ (at O143, which was bonded to two Si), from the valence edge of Si₀.₂₅Ge₀.₇₅"], "about": "Plane-wave PAW DFT, with waves that fade out about a cutoff of 510 eV and end at 561, the one k-point (¼, ¼, ¼) and 0.01 eV of Gaussian smearing. The meta-GGA r²SCAN and the screened hybrid HSE06 each relaxed all the atoms, at a fixed lattice. Each cell is a periodic stack of 200 to 350 atoms or so, and a charge's images are corrected for in a model of layered dielectrics. Each charge has the lowest form that a search found near that site with the charge kept at the defect. Where a level lies outside the stack's gap, one of its charges is only metastable, and may lie several eV over a form that gives its carrier to the bands. A layer's band edges are calculated apart, in the same functional on a k-mesh, and lined up by the potential at its inner atoms. They are the bulk material's, and lack a thin layer's confinement, though a monolayer's are those of the lone sheet. A crystal's have r²SCAN's shift from spin–orbit coupling, which nothing else has, and a glass's lie in the tails of its bands. Against 10 measured levels of dangling bonds at Si and SiC under SiO₂, HSE06 was 0.58 eV off on average (28% of the gap). That failed our check, as it did no better between like cases than predicting no change. On Si its +1/0 levels were on average 0.31 eV too low (28%), and its 0/−1 levels 0.13 eV too high (12%). On SiC those of a C adatom over a second-layer C, which may not be the measured centre, were 2.01 eV too high (62%). Against 46 measured levels of main-group defects in bulk crystals, placed in the middle of such stacks' channels, HSE06 gave a value for 43, and was 0.13 eV off on average (7% of the gap). That missed our marks, but beat predicting no change between like cases. Against 24 measured levels of transition metals placed likewise, HSE06 was 0.18 eV off on average (13% of the gap). That passed our check. Against 9 measured levels in insulators, which are less surely assigned, HSE06 gave a value for 7, and was 0.54 eV off on average (8% of the insulator's calculated gap), mostly too low. That missed our marks, but beat predicting no change between like cases. Against 36 measured valence offsets at insulators, HSE06 was 0.73 eV off on average (36% of their size), mostly too low. That missed our marks, but beat predicting no change between like cases. HSE06's isotropic hyperfine couplings were a median of 22% from 9 measured ones. That missed our marks, but beat predicting no change between like cases. On SiO₂ on relaxed Si₀.₂₅Ge₀.₇₅(001): The alloy's order has two planes of pure Ge and two of half Ge in turn, which a trend with depth will follow."}], "members": [{"member": "50%: a vacancy of O, 0.0 Å into the amorphous SiO₂ from interface 1, relaxed Si₀.₅Ge₀.₅(001) under SiO₂ (at O143, which was bonded to two Si), from the valence edge of Si₀.₅Ge₀.₅", "note": "In HSE06 these two charges are never the lowest together.", "HSE06": 3.38, "HISS": 3.79, "TASK": 3.55, "r²SCAN": 3.1}, {"member": "75%: a vacancy of O, 0.0 Å into the amorphous SiO₂ from interface 1, relaxed Si₀.₂₅Ge₀.₇₅(001) under SiO₂ (at O143, which was bonded to two Si), from the valence edge of Si₀.₂₅Ge₀.₇₅", "note": "In HSE06 these two charges are never the lowest together.", "HSE06": 3.31, "HISS": 3.69, "TASK": 3.52, "r²SCAN": 3.03}], "agreement": {"margin": 0.05, "HISS against HSE06": {"on_each_member's_sign": {"agree": 2, "disagree": 0}, "on_each_pair's_order": {"agree": 1, "disagree": 0}, "mean_difference": 0.395, "mean_absolute_difference_as_percent_of_the_mean_size": 11.8, "mean_absolute_difference_in_changes_between_members_as_percent_of_their_mean_size": 42.9}, "TASK against HSE06": {"on_each_member's_sign": {"agree": 2, "disagree": 0}, "on_each_pair's_order": {"agree": 0, "disagree": 0, "too_close_to_tell": 1}, "mean_difference": 0.19, "mean_absolute_difference_as_percent_of_the_mean_size": 5.7, "mean_absolute_difference_in_changes_between_members_as_percent_of_their_mean_size": 57.1}, "r²SCAN against HSE06": {"on_each_member's_sign": {"agree": 2, "disagree": 0}, "on_each_pair's_order": {"agree": 1, "disagree": 0}, "mean_difference": -0.28, "mean_absolute_difference_as_percent_of_the_mean_size": 8.4, "mean_absolute_difference_in_changes_between_members_as_percent_of_their_mean_size": 0.0}}}, {"quantity": "the level 0/−2, in eV over the valence edge that each member names", "methods_and_checks": [{"for": ["50%: a vacancy of O, 0.0 Å into the amorphous SiO₂ from interface 1, relaxed Si₀.₅Ge₀.₅(001) under SiO₂ (at O143, which was bonded to two Si), from the valence edge of Si₀.₅Ge₀.₅"], "about": "Plane-wave PAW DFT, with waves that fade out about a cutoff of 510 eV and end at 561, the one k-point (¼, ¼, ¼) and 0.01 eV of Gaussian smearing. The meta-GGA r²SCAN and the screened hybrid HSE06 each relaxed all the atoms, at a fixed lattice. Each cell is a periodic stack of 200 to 350 atoms or so, and a charge's images are corrected for in a model of layered dielectrics. Each charge has the lowest form that a search found near that site with the charge kept at the defect. Where a level lies outside the stack's gap, one of its charges is only metastable, and may lie several eV over a form that gives its carrier to the bands. A layer's band edges are calculated apart, in the same functional on a k-mesh, and lined up by the potential at its inner atoms. They are the bulk material's, and lack a thin layer's confinement, though a monolayer's are those of the lone sheet. A crystal's have r²SCAN's shift from spin–orbit coupling, which nothing else has, and a glass's lie in the tails of its bands. Against 10 measured levels of dangling bonds at Si and SiC under SiO₂, HSE06 was 0.58 eV off on average (28% of the gap). That failed our check, as it did no better between like cases than predicting no change. On Si its +1/0 levels were on average 0.31 eV too low (28%), and its 0/−1 levels 0.13 eV too high (12%). On SiC those of a C adatom over a second-layer C, which may not be the measured centre, were 2.01 eV too high (62%). Against 46 measured levels of main-group defects in bulk crystals, placed in the middle of such stacks' channels, HSE06 gave a value for 43, and was 0.13 eV off on average (7% of the gap). That missed our marks, but beat predicting no change between like cases. Against 24 measured levels of transition metals placed likewise, HSE06 was 0.18 eV off on average (13% of the gap). That passed our check. Against 9 measured levels in insulators, which are less surely assigned, HSE06 gave a value for 7, and was 0.54 eV off on average (8% of the insulator's calculated gap), mostly too low. That missed our marks, but beat predicting no change between like cases. Against 36 measured valence offsets at insulators, HSE06 was 0.73 eV off on average (36% of their size), mostly too low. That missed our marks, but beat predicting no change between like cases. HSE06's isotropic hyperfine couplings were a median of 22% from 9 measured ones. That missed our marks, but beat predicting no change between like cases."}, {"for": ["75%: a vacancy of O, 0.0 Å into the amorphous SiO₂ from interface 1, relaxed Si₀.₂₅Ge₀.₇₅(001) under SiO₂ (at O143, which was bonded to two Si), from the valence edge of Si₀.₂₅Ge₀.₇₅"], "about": "Plane-wave PAW DFT, with waves that fade out about a cutoff of 510 eV and end at 561, the one k-point (¼, ¼, ¼) and 0.01 eV of Gaussian smearing. The meta-GGA r²SCAN and the screened hybrid HSE06 each relaxed all the atoms, at a fixed lattice. Each cell is a periodic stack of 200 to 350 atoms or so, and a charge's images are corrected for in a model of layered dielectrics. Each charge has the lowest form that a search found near that site with the charge kept at the defect. Where a level lies outside the stack's gap, one of its charges is only metastable, and may lie several eV over a form that gives its carrier to the bands. A layer's band edges are calculated apart, in the same functional on a k-mesh, and lined up by the potential at its inner atoms. They are the bulk material's, and lack a thin layer's confinement, though a monolayer's are those of the lone sheet. A crystal's have r²SCAN's shift from spin–orbit coupling, which nothing else has, and a glass's lie in the tails of its bands. Against 10 measured levels of dangling bonds at Si and SiC under SiO₂, HSE06 was 0.58 eV off on average (28% of the gap). That failed our check, as it did no better between like cases than predicting no change. On Si its +1/0 levels were on average 0.31 eV too low (28%), and its 0/−1 levels 0.13 eV too high (12%). On SiC those of a C adatom over a second-layer C, which may not be the measured centre, were 2.01 eV too high (62%). Against 46 measured levels of main-group defects in bulk crystals, placed in the middle of such stacks' channels, HSE06 gave a value for 43, and was 0.13 eV off on average (7% of the gap). That missed our marks, but beat predicting no change between like cases. Against 24 measured levels of transition metals placed likewise, HSE06 was 0.18 eV off on average (13% of the gap). That passed our check. Against 9 measured levels in insulators, which are less surely assigned, HSE06 gave a value for 7, and was 0.54 eV off on average (8% of the insulator's calculated gap), mostly too low. That missed our marks, but beat predicting no change between like cases. Against 36 measured valence offsets at insulators, HSE06 was 0.73 eV off on average (36% of their size), mostly too low. That missed our marks, but beat predicting no change between like cases. HSE06's isotropic hyperfine couplings were a median of 22% from 9 measured ones. That missed our marks, but beat predicting no change between like cases. On SiO₂ on relaxed Si₀.₂₅Ge₀.₇₅(001): The alloy's order has two planes of pure Ge and two of half Ge in turn, which a trend with depth will follow."}], "members": [{"member": "50%: a vacancy of O, 0.0 Å into the amorphous SiO₂ from interface 1, relaxed Si₀.₅Ge₀.₅(001) under SiO₂ (at O143, which was bonded to two Si), from the valence edge of Si₀.₅Ge₀.₅", "HSE06": 2.28, "HISS": 2.68, "TASK": 2.4, "r²SCAN": 2.01}, {"member": "75%: a vacancy of O, 0.0 Å into the amorphous SiO₂ from interface 1, relaxed Si₀.₂₅Ge₀.₇₅(001) under SiO₂ (at O143, which was bonded to two Si), from the valence edge of Si₀.₂₅Ge₀.₇₅", "HSE06": 2.2, "HISS": 2.57, "TASK": 2.35, "r²SCAN": 1.94}], "agreement": {"margin": 0.05, "HISS against HSE06": {"on_each_member's_sign": {"agree": 2, "disagree": 0}, "on_each_pair's_order": {"agree": 1, "disagree": 0}, "mean_difference": 0.385, "mean_absolute_difference_as_percent_of_the_mean_size": 17.2, "mean_absolute_difference_in_changes_between_members_as_percent_of_their_mean_size": 37.5}, "TASK against HSE06": {"on_each_member's_sign": {"agree": 2, "disagree": 0}, "on_each_pair's_order": {"agree": 0, "disagree": 0, "too_close_to_tell": 1}, "mean_difference": 0.135, "mean_absolute_difference_as_percent_of_the_mean_size": 6.0, "mean_absolute_difference_in_changes_between_members_as_percent_of_their_mean_size": 37.5}, "r²SCAN against HSE06": {"on_each_member's_sign": {"agree": 2, "disagree": 0}, "on_each_pair's_order": {"agree": 1, "disagree": 0}, "mean_difference": -0.265, "mean_absolute_difference_as_percent_of_the_mean_size": 11.8, "mean_absolute_difference_in_changes_between_members_as_percent_of_their_mean_size": 12.5}}}, {"quantity": "the level −1/−2, in eV over the valence edge that each member names", "methods_and_checks": [{"for": ["50%: a vacancy of O, 0.0 Å into the amorphous SiO₂ from interface 1, relaxed Si₀.₅Ge₀.₅(001) under SiO₂ (at O143, which was bonded to two Si), from the valence edge of Si₀.₅Ge₀.₅"], "about": "Plane-wave PAW DFT, with waves that fade out about a cutoff of 510 eV and end at 561, the one k-point (¼, ¼, ¼) and 0.01 eV of Gaussian smearing. The meta-GGA r²SCAN and the screened hybrid HSE06 each relaxed all the atoms, at a fixed lattice. Each cell is a periodic stack of 200 to 350 atoms or so, and a charge's images are corrected for in a model of layered dielectrics. Each charge has the lowest form that a search found near that site with the charge kept at the defect. Where a level lies outside the stack's gap, one of its charges is only metastable, and may lie several eV over a form that gives its carrier to the bands. A layer's band edges are calculated apart, in the same functional on a k-mesh, and lined up by the potential at its inner atoms. They are the bulk material's, and lack a thin layer's confinement, though a monolayer's are those of the lone sheet. A crystal's have r²SCAN's shift from spin–orbit coupling, which nothing else has, and a glass's lie in the tails of its bands. Against 10 measured levels of dangling bonds at Si and SiC under SiO₂, HSE06 was 0.58 eV off on average (28% of the gap). That failed our check, as it did no better between like cases than predicting no change. On Si its +1/0 levels were on average 0.31 eV too low (28%), and its 0/−1 levels 0.13 eV too high (12%). On SiC those of a C adatom over a second-layer C, which may not be the measured centre, were 2.01 eV too high (62%). Against 46 measured levels of main-group defects in bulk crystals, placed in the middle of such stacks' channels, HSE06 gave a value for 43, and was 0.13 eV off on average (7% of the gap). That missed our marks, but beat predicting no change between like cases. Against 24 measured levels of transition metals placed likewise, HSE06 was 0.18 eV off on average (13% of the gap). That passed our check. Against 9 measured levels in insulators, which are less surely assigned, HSE06 gave a value for 7, and was 0.54 eV off on average (8% of the insulator's calculated gap), mostly too low. That missed our marks, but beat predicting no change between like cases. Against 36 measured valence offsets at insulators, HSE06 was 0.73 eV off on average (36% of their size), mostly too low. That missed our marks, but beat predicting no change between like cases. HSE06's isotropic hyperfine couplings were a median of 22% from 9 measured ones. That missed our marks, but beat predicting no change between like cases."}, {"for": ["75%: a vacancy of O, 0.0 Å into the amorphous SiO₂ from interface 1, relaxed Si₀.₂₅Ge₀.₇₅(001) under SiO₂ (at O143, which was bonded to two Si), from the valence edge of Si₀.₂₅Ge₀.₇₅"], "about": "Plane-wave PAW DFT, with waves that fade out about a cutoff of 510 eV and end at 561, the one k-point (¼, ¼, ¼) and 0.01 eV of Gaussian smearing. The meta-GGA r²SCAN and the screened hybrid HSE06 each relaxed all the atoms, at a fixed lattice. Each cell is a periodic stack of 200 to 350 atoms or so, and a charge's images are corrected for in a model of layered dielectrics. Each charge has the lowest form that a search found near that site with the charge kept at the defect. Where a level lies outside the stack's gap, one of its charges is only metastable, and may lie several eV over a form that gives its carrier to the bands. A layer's band edges are calculated apart, in the same functional on a k-mesh, and lined up by the potential at its inner atoms. They are the bulk material's, and lack a thin layer's confinement, though a monolayer's are those of the lone sheet. A crystal's have r²SCAN's shift from spin–orbit coupling, which nothing else has, and a glass's lie in the tails of its bands. Against 10 measured levels of dangling bonds at Si and SiC under SiO₂, HSE06 was 0.58 eV off on average (28% of the gap). That failed our check, as it did no better between like cases than predicting no change. On Si its +1/0 levels were on average 0.31 eV too low (28%), and its 0/−1 levels 0.13 eV too high (12%). On SiC those of a C adatom over a second-layer C, which may not be the measured centre, were 2.01 eV too high (62%). Against 46 measured levels of main-group defects in bulk crystals, placed in the middle of such stacks' channels, HSE06 gave a value for 43, and was 0.13 eV off on average (7% of the gap). That missed our marks, but beat predicting no change between like cases. Against 24 measured levels of transition metals placed likewise, HSE06 was 0.18 eV off on average (13% of the gap). That passed our check. Against 9 measured levels in insulators, which are less surely assigned, HSE06 gave a value for 7, and was 0.54 eV off on average (8% of the insulator's calculated gap), mostly too low. That missed our marks, but beat predicting no change between like cases. Against 36 measured valence offsets at insulators, HSE06 was 0.73 eV off on average (36% of their size), mostly too low. That missed our marks, but beat predicting no change between like cases. HSE06's isotropic hyperfine couplings were a median of 22% from 9 measured ones. That missed our marks, but beat predicting no change between like cases. On SiO₂ on relaxed Si₀.₂₅Ge₀.₇₅(001): The alloy's order has two planes of pure Ge and two of half Ge in turn, which a trend with depth will follow."}], "members": [{"member": "50%: a vacancy of O, 0.0 Å into the amorphous SiO₂ from interface 1, relaxed Si₀.₅Ge₀.₅(001) under SiO₂ (at O143, which was bonded to two Si), from the valence edge of Si₀.₅Ge₀.₅", "note": "In HSE06 these two charges are never the lowest together.", "HSE06": 1.18, "HISS": 1.56, "TASK": 1.25, "r²SCAN": 0.92}, {"member": "75%: a vacancy of O, 0.0 Å into the amorphous SiO₂ from interface 1, relaxed Si₀.₂₅Ge₀.₇₅(001) under SiO₂ (at O143, which was bonded to two Si), from the valence edge of Si₀.₂₅Ge₀.₇₅", "note": "In HSE06 these two charges are never the lowest together.", "HSE06": 1.09, "HISS": 1.46, "TASK": 1.18, "r²SCAN": 0.86}], "agreement": {"margin": 0.05, "HISS against HSE06": {"on_each_member's_sign": {"agree": 2, "disagree": 0}, "on_each_pair's_order": {"agree": 1, "disagree": 0}, "mean_difference": 0.375, "mean_absolute_difference_as_percent_of_the_mean_size": 33.0, "mean_absolute_difference_in_changes_between_members_as_percent_of_their_mean_size": 11.1}, "TASK against HSE06": {"on_each_member's_sign": {"agree": 2, "disagree": 0}, "on_each_pair's_order": {"agree": 1, "disagree": 0}, "mean_difference": 0.08, "mean_absolute_difference_as_percent_of_the_mean_size": 7.0, "mean_absolute_difference_in_changes_between_members_as_percent_of_their_mean_size": 22.2}, "r²SCAN against HSE06": {"on_each_member's_sign": {"agree": 2, "disagree": 0}, "on_each_pair's_order": {"agree": 1, "disagree": 0}, "mean_difference": -0.245, "mean_absolute_difference_as_percent_of_the_mean_size": 21.6, "mean_absolute_difference_in_changes_between_members_as_percent_of_their_mean_size": 33.3}}}, {"quantity": "the formation energy of charge −1, in eV, with atoms exchanged with their elements and the Fermi level at the valence edge that each member names", "methods_and_checks": [{"for": ["50%: a vacancy of O, 0.0 Å into the amorphous SiO₂ from interface 1, relaxed Si₀.₅Ge₀.₅(001) under SiO₂ (at O143, which was bonded to two Si), from the valence edge of Si₀.₅Ge₀.₅"], "about": "Plane-wave PAW DFT, with waves that fade out about a cutoff of 510 eV and end at 561, the one k-point (¼, ¼, ¼) and 0.01 eV of Gaussian smearing. The meta-GGA r²SCAN and the screened hybrid HSE06 each relaxed all the atoms, at a fixed lattice. Each cell is a periodic stack of 200 to 350 atoms or so, and a charge's images are corrected for in a model of layered dielectrics. Each charge has the lowest form that a search found near that site with the charge kept at the defect. Where a level lies outside the stack's gap, one of its charges is only metastable, and may lie several eV over a form that gives its carrier to the bands. A layer's band edges are calculated apart, in the same functional on a k-mesh, and lined up by the potential at its inner atoms. They are the bulk material's, and lack a thin layer's confinement, though a monolayer's are those of the lone sheet. A crystal's have r²SCAN's shift from spin–orbit coupling, which nothing else has, and a glass's lie in the tails of its bands. Against 10 measured levels of dangling bonds at Si and SiC under SiO₂, HSE06 was 0.58 eV off on average (28% of the gap). That failed our check, as it did no better between like cases than predicting no change. On Si its +1/0 levels were on average 0.31 eV too low (28%), and its 0/−1 levels 0.13 eV too high (12%). On SiC those of a C adatom over a second-layer C, which may not be the measured centre, were 2.01 eV too high (62%). Against 46 measured levels of main-group defects in bulk crystals, placed in the middle of such stacks' channels, HSE06 gave a value for 43, and was 0.13 eV off on average (7% of the gap). That missed our marks, but beat predicting no change between like cases. Against 24 measured levels of transition metals placed likewise, HSE06 was 0.18 eV off on average (13% of the gap). That passed our check. Against 9 measured levels in insulators, which are less surely assigned, HSE06 gave a value for 7, and was 0.54 eV off on average (8% of the insulator's calculated gap), mostly too low. That missed our marks, but beat predicting no change between like cases. Against 36 measured valence offsets at insulators, HSE06 was 0.73 eV off on average (36% of their size), mostly too low. That missed our marks, but beat predicting no change between like cases. HSE06's isotropic hyperfine couplings were a median of 22% from 9 measured ones. That missed our marks, but beat predicting no change between like cases."}, {"for": ["75%: a vacancy of O, 0.0 Å into the amorphous SiO₂ from interface 1, relaxed Si₀.₂₅Ge₀.₇₅(001) under SiO₂ (at O143, which was bonded to two Si), from the valence edge of Si₀.₂₅Ge₀.₇₅"], "about": "Plane-wave PAW DFT, with waves that fade out about a cutoff of 510 eV and end at 561, the one k-point (¼, ¼, ¼) and 0.01 eV of Gaussian smearing. The meta-GGA r²SCAN and the screened hybrid HSE06 each relaxed all the atoms, at a fixed lattice. Each cell is a periodic stack of 200 to 350 atoms or so, and a charge's images are corrected for in a model of layered dielectrics. Each charge has the lowest form that a search found near that site with the charge kept at the defect. Where a level lies outside the stack's gap, one of its charges is only metastable, and may lie several eV over a form that gives its carrier to the bands. A layer's band edges are calculated apart, in the same functional on a k-mesh, and lined up by the potential at its inner atoms. They are the bulk material's, and lack a thin layer's confinement, though a monolayer's are those of the lone sheet. A crystal's have r²SCAN's shift from spin–orbit coupling, which nothing else has, and a glass's lie in the tails of its bands. Against 10 measured levels of dangling bonds at Si and SiC under SiO₂, HSE06 was 0.58 eV off on average (28% of the gap). That failed our check, as it did no better between like cases than predicting no change. On Si its +1/0 levels were on average 0.31 eV too low (28%), and its 0/−1 levels 0.13 eV too high (12%). On SiC those of a C adatom over a second-layer C, which may not be the measured centre, were 2.01 eV too high (62%). Against 46 measured levels of main-group defects in bulk crystals, placed in the middle of such stacks' channels, HSE06 gave a value for 43, and was 0.13 eV off on average (7% of the gap). That missed our marks, but beat predicting no change between like cases. Against 24 measured levels of transition metals placed likewise, HSE06 was 0.18 eV off on average (13% of the gap). That passed our check. Against 9 measured levels in insulators, which are less surely assigned, HSE06 gave a value for 7, and was 0.54 eV off on average (8% of the insulator's calculated gap), mostly too low. That missed our marks, but beat predicting no change between like cases. Against 36 measured valence offsets at insulators, HSE06 was 0.73 eV off on average (36% of their size), mostly too low. That missed our marks, but beat predicting no change between like cases. HSE06's isotropic hyperfine couplings were a median of 22% from 9 measured ones. That missed our marks, but beat predicting no change between like cases. On SiO₂ on relaxed Si₀.₂₅Ge₀.₇₅(001): The alloy's order has two planes of pure Ge and two of half Ge in turn, which a trend with depth will follow."}], "members": [{"member": "50%: a vacancy of O, 0.0 Å into the amorphous SiO₂ from interface 1, relaxed Si₀.₅Ge₀.₅(001) under SiO₂ (at O143, which was bonded to two Si), from the valence edge of Si₀.₅Ge₀.₅", "HSE06": 7.93, "HISS": 8.7, "r²SCAN": 7.82}, {"member": "75%: a vacancy of O, 0.0 Å into the amorphous SiO₂ from interface 1, relaxed Si₀.₂₅Ge₀.₇₅(001) under SiO₂ (at O143, which was bonded to two Si), from the valence edge of Si₀.₂₅Ge₀.₇₅", "HSE06": 7.89, "HISS": 8.63, "r²SCAN": 7.78}], "agreement": {"margin": 0.05, "all methods": {"on_each_member's_sign": {"agree": 2, "disagree": 0}, "on_each_pair's_order": {"agree": 0, "disagree": 0, "too_close_to_tell": 1}}, "HISS against HSE06": {"on_each_member's_sign": {"agree": 2, "disagree": 0}, "on_each_pair's_order": {"agree": 0, "disagree": 0, "too_close_to_tell": 1}, "mean_difference": 0.755, "mean_absolute_difference_as_percent_of_the_mean_size": 9.5, "mean_absolute_difference_in_changes_between_members_as_percent_of_their_mean_size": null}, "r²SCAN against HSE06": {"on_each_member's_sign": {"agree": 2, "disagree": 0}, "on_each_pair's_order": {"agree": 0, "disagree": 0, "too_close_to_tell": 1}, "mean_difference": -0.11, "mean_absolute_difference_as_percent_of_the_mean_size": 1.4, "mean_absolute_difference_in_changes_between_members_as_percent_of_their_mean_size": null}}}, {"quantity": "the formation energy of charge −2, in eV, with atoms exchanged with their elements and the Fermi level at the valence edge that each member names", "methods_and_checks": [{"for": ["50%: a vacancy of O, 0.0 Å into the amorphous SiO₂ from interface 1, relaxed Si₀.₅Ge₀.₅(001) under SiO₂ (at O143, which was bonded to two Si), from the valence edge of Si₀.₅Ge₀.₅"], "about": "Plane-wave PAW DFT, with waves that fade out about a cutoff of 510 eV and end at 561, the one k-point (¼, ¼, ¼) and 0.01 eV of Gaussian smearing. The meta-GGA r²SCAN and the screened hybrid HSE06 each relaxed all the atoms, at a fixed lattice. Each cell is a periodic stack of 200 to 350 atoms or so, and a charge's images are corrected for in a model of layered dielectrics. Each charge has the lowest form that a search found near that site with the charge kept at the defect. Where a level lies outside the stack's gap, one of its charges is only metastable, and may lie several eV over a form that gives its carrier to the bands. A layer's band edges are calculated apart, in the same functional on a k-mesh, and lined up by the potential at its inner atoms. They are the bulk material's, and lack a thin layer's confinement, though a monolayer's are those of the lone sheet. A crystal's have r²SCAN's shift from spin–orbit coupling, which nothing else has, and a glass's lie in the tails of its bands. Against 10 measured levels of dangling bonds at Si and SiC under SiO₂, HSE06 was 0.58 eV off on average (28% of the gap). That failed our check, as it did no better between like cases than predicting no change. On Si its +1/0 levels were on average 0.31 eV too low (28%), and its 0/−1 levels 0.13 eV too high (12%). On SiC those of a C adatom over a second-layer C, which may not be the measured centre, were 2.01 eV too high (62%). Against 46 measured levels of main-group defects in bulk crystals, placed in the middle of such stacks' channels, HSE06 gave a value for 43, and was 0.13 eV off on average (7% of the gap). That missed our marks, but beat predicting no change between like cases. Against 24 measured levels of transition metals placed likewise, HSE06 was 0.18 eV off on average (13% of the gap). That passed our check. Against 9 measured levels in insulators, which are less surely assigned, HSE06 gave a value for 7, and was 0.54 eV off on average (8% of the insulator's calculated gap), mostly too low. That missed our marks, but beat predicting no change between like cases. Against 36 measured valence offsets at insulators, HSE06 was 0.73 eV off on average (36% of their size), mostly too low. That missed our marks, but beat predicting no change between like cases. HSE06's isotropic hyperfine couplings were a median of 22% from 9 measured ones. That missed our marks, but beat predicting no change between like cases."}, {"for": ["75%: a vacancy of O, 0.0 Å into the amorphous SiO₂ from interface 1, relaxed Si₀.₂₅Ge₀.₇₅(001) under SiO₂ (at O143, which was bonded to two Si), from the valence edge of Si₀.₂₅Ge₀.₇₅"], "about": "Plane-wave PAW DFT, with waves that fade out about a cutoff of 510 eV and end at 561, the one k-point (¼, ¼, ¼) and 0.01 eV of Gaussian smearing. The meta-GGA r²SCAN and the screened hybrid HSE06 each relaxed all the atoms, at a fixed lattice. Each cell is a periodic stack of 200 to 350 atoms or so, and a charge's images are corrected for in a model of layered dielectrics. Each charge has the lowest form that a search found near that site with the charge kept at the defect. Where a level lies outside the stack's gap, one of its charges is only metastable, and may lie several eV over a form that gives its carrier to the bands. A layer's band edges are calculated apart, in the same functional on a k-mesh, and lined up by the potential at its inner atoms. They are the bulk material's, and lack a thin layer's confinement, though a monolayer's are those of the lone sheet. A crystal's have r²SCAN's shift from spin–orbit coupling, which nothing else has, and a glass's lie in the tails of its bands. Against 10 measured levels of dangling bonds at Si and SiC under SiO₂, HSE06 was 0.58 eV off on average (28% of the gap). That failed our check, as it did no better between like cases than predicting no change. On Si its +1/0 levels were on average 0.31 eV too low (28%), and its 0/−1 levels 0.13 eV too high (12%). On SiC those of a C adatom over a second-layer C, which may not be the measured centre, were 2.01 eV too high (62%). Against 46 measured levels of main-group defects in bulk crystals, placed in the middle of such stacks' channels, HSE06 gave a value for 43, and was 0.13 eV off on average (7% of the gap). That missed our marks, but beat predicting no change between like cases. Against 24 measured levels of transition metals placed likewise, HSE06 was 0.18 eV off on average (13% of the gap). That passed our check. Against 9 measured levels in insulators, which are less surely assigned, HSE06 gave a value for 7, and was 0.54 eV off on average (8% of the insulator's calculated gap), mostly too low. That missed our marks, but beat predicting no change between like cases. Against 36 measured valence offsets at insulators, HSE06 was 0.73 eV off on average (36% of their size), mostly too low. That missed our marks, but beat predicting no change between like cases. HSE06's isotropic hyperfine couplings were a median of 22% from 9 measured ones. That missed our marks, but beat predicting no change between like cases. On SiO₂ on relaxed Si₀.₂₅Ge₀.₇₅(001): The alloy's order has two planes of pure Ge and two of half Ge in turn, which a trend with depth will follow."}], "members": [{"member": "50%: a vacancy of O, 0.0 Å into the amorphous SiO₂ from interface 1, relaxed Si₀.₅Ge₀.₅(001) under SiO₂ (at O143, which was bonded to two Si), from the valence edge of Si₀.₅Ge₀.₅", "HSE06": 9.12, "HISS": 10.26, "r²SCAN": 8.74}, {"member": "75%: a vacancy of O, 0.0 Å into the amorphous SiO₂ from interface 1, relaxed Si₀.₂₅Ge₀.₇₅(001) under SiO₂ (at O143, which was bonded to two Si), from the valence edge of Si₀.₂₅Ge₀.₇₅", "HSE06": 8.98, "HISS": 10.08, "r²SCAN": 8.63}], "agreement": {"margin": 0.05, "all methods": {"on_each_member's_sign": {"agree": 2, "disagree": 0}, "on_each_pair's_order": {"agree": 1, "disagree": 0}}, "HISS against HSE06": {"on_each_member's_sign": {"agree": 2, "disagree": 0}, "on_each_pair's_order": {"agree": 1, "disagree": 0}, "mean_difference": 1.12, "mean_absolute_difference_as_percent_of_the_mean_size": 12.4, "mean_absolute_difference_in_changes_between_members_as_percent_of_their_mean_size": 28.6}, "r²SCAN against HSE06": {"on_each_member's_sign": {"agree": 2, "disagree": 0}, "on_each_pair's_order": {"agree": 1, "disagree": 0}, "mean_difference": -0.365, "mean_absolute_difference_as_percent_of_the_mean_size": 4.0, "mean_absolute_difference_in_changes_between_members_as_percent_of_their_mean_size": 21.4}}}]}